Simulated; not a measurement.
{"material": "amorphous SiO₂/largely crystalline HfO₂ with an oxide layer of 75% Yb and 25% Ta", "family": "dipole layers between amorphous silica and largely crystalline hafnia", "design": {"dopant": "Yb", "codopant": "Ta", "share": 25}, "added_cations_1e14_per_cm2": {"Ta": 1.81, "Yb": 5.44}, "method": "Learned potentials made this structure. NEP89 quenched the two films, and PET-MAD relaxed them, and then, with every mass set to 25 u, melted the middle of the stack at 5000 K, held it at 3200 K for 4.5 ps, cooled it to 1400 K in 9 ps and then to 100 K, and relaxed it. r²SCAN in VASP at 420 eV (PAW, Γ point, dipole correction) then relaxed it for up to 12 steps, towards 0.12 eV/Å. Atoms tagged 0 stayed where the potentials put them, and those tagged 2 moved as one body. A threshold shift is the vacuum step of a blank, which is the same stack with a layer of HfO₂, less this stack's. The learned potential is poor for open 4f shells, so it melted Lu in place of Yb, and only the DFT relaxation tells the two apart. There Yb is trivalent, with its 4f electrons held in the core, so their levels are left out of the gap. Our DFT code has no PAW file of Eu, Gd or Yb with 4f in the core, so VASP calculated these cells. The undoped ones are our DFT code's.", "check_against_measurements": "This method missed its check: for six elements, differences between mean shifts were 0.32 V off, where 0.25 was allowed and predicting no change gives 0.44. That supports a large change's direction, and not its size. The other quantities are unchecked. No measured shift was compared for Yb.", "limits": "There is no silicon channel, gate metal or fixed charge, and the layer was put at the interface by hand. The potentials have no explicit long-range electrostatics. PET-MAD's energies favour large dipoles more than r²SCAN's do, so it probably exaggerates differences between layers. The slab's free faces can set its gap. The melt's height is fixed by an assumed volume for each oxide, which the added thickness mostly repeats.", "note": "This is one small glass. Its step scatters from glass to glass by 0.6 to 1.2 V, depending on the layer, so only the mean of many is a prediction. A state's shares are of its weight inside VASP's PAW spheres, and another division would give other shares.", "zero_of_the_shifts": "The blank only adds HfO₂ to HfO₂, which should shift nothing, yet its vacuum step lies 0.26 ± 0.05 V from that of the stack with no layer, for an unknown cause. So the zero of these shifts is unsure by about that much, and those from the blank were mostly more negative than the measured ones.", "threshold_shift_of_all_cells_V": {"mean": 0.003, "standard_error": 0.075, "cells": 128, "mean_from_the_stack_with_no_layer": 0.268}, "r2SCAN": {"vacuum_step_hafnia_less_silica_eV": -1.474, "slab_gap_eV": 4.284, "highest_filled_state_shares": {"O": 0.96, "Si": 0.01, "Hf": 0.0, "Yb": 0.03, "Ta": 0.0}, "lowest_empty_state_shares": {"O": 0.14, "Si": 0.0, "Hf": 0.85, "Yb": 0.0, "Ta": 0.0}, "threshold_shift_V": 0.208, "largest_force_left_eV_per_angstrom": 0.366, "dopants": {"Ta": {"effective_coordination_number": 4.25, "oxygen_bond_angstrom": 1.889, "share_of_its_oxygens_on_Si": 0.22, "share_of_its_oxygens_on_Hf": 0.56}, "Yb": {"effective_coordination_number": 4.87, "oxygen_bond_angstrom": 2.169, "share_of_its_oxygens_on_Si": 0.64, "share_of_its_oxygens_on_Hf": 0.48}}, "Si_O_Si_bridges": 37, "oxygens_on_one_Si": 22, "O_O_bonds": 0}, "structure_from_the_learned_potentials": {"cell_angstrom": [10.5, 10.5, 29.0], "elements": "O O Si O O O O O O Si Si O Si Si Si O O O Si O O O Si O O O Si Si O O Si O O O Si O Si O O Si O O O O O Si O Si O Si Si O O Si Si Si O O O O O Si O O O O Si Si O O O O Hf O O Hf Hf O O Hf O O O Hf O O O O O O O O O Hf O O O Hf Hf O O Hf O Hf O O Hf O Hf O Hf O O O Hf O Hf Hf O O O O O Hf Hf O Hf Hf Hf Hf O O O O O O Hf O O O O Hf O O Yb O O O O O O O O Yb Ta Yb O Yb O Ta Yb O O O O Yb", "tags": "0111101110000010111110111110000101101110001000100110001101101110110101012112212111112221121122221122211112222121211112222211211211111122112222221111111111111111111111", "positions_angstrom": [[4.499, 5.243, 7.94], [1.71, 3.277, 9.884], [4.358, 8.685, 15.585], [8.43, 9.683, 13.908], [3.543, 9.433, 9.576], [5.368, 9.921, 7.77], [2.888, 9.285, 15.943], [5.184, 1.3, 12.219], [8.338, 7.408, 10.619], [0.792, 3.009, 8.591], [7.914, 2.068, 6.316], [8.447, 5.785, 8.45], [2.76, 0.124, 5.576], [0.438, 2.083, 5.806], [7.678, 6.133, 9.94], [2.792, 8.955, 5.163], [1.659, 7.888, 10.936], [7.65, 5.031, 11.208], [1.765, 4.393, 15.069], [6.643, 9.798, 11.565], [10.034, 0.779, 11.77], [0.823, 3.657, 5.421], [7.075, 5.193, 12.726], [6.026, 1.111, 9.747], [9.119, 10.058, 9.777], [9.001, 2.264, 13.797], [1.206, 3.616, 11.42], [3.788, 9.513, 7.964], [1.086, 4.467, 7.872], [6.609, 2.054, 5.311], [2.963, 7.455, 5.993], [6.068, 6.311, 9.67], [4.731, 3.863, 5.686], [8.24, 4.778, 13.82], [4.69, 5.405, 9.538], [4.02, 1.155, 5.158], [2.506, 6.513, 11.291], [3.051, 9.708, 12.049], [3.46, 6.373, 9.999], [8.201, 5.135, 6.993], [9.337, 1.757, 5.563], [6.716, 5.608, 6.424], [0.265, 4.088, 14.533], [8.079, 3.522, 7.02], [2.84, 0.066, 7.195], [6.01, 0.874, 8.186], [5.753, 4.26, 13.077], [5.057, 2.26, 5.844], [9.622, 5.495, 6.222], [9.21, 2.127, 12.2], [9.167, 3.668, 14.62], [3.342, 8.028, 7.47], [1.396, 0.926, 5.116], [5.08, 5.308, 6.411], [2.306, 9.386, 10.644], [9.763, 9.48, 14.838], [7.493, 1.018, 7.507], [6.037, 1.722, 15.842], [3.567, 6.779, 12.548], [1.676, 6.366, 6.01], [4.631, 4.088, 10.434], [6.413, 0.921, 11.3], [10.112, 2.098, 9.425], [4.261, 6.503, 5.613], [6.295, 6.643, 13.068], [10.099, 3.414, 11.715], [0.707, 5.04, 6.36], [10.245, 0.618, 10.094], [0.707, 1.94, 7.388], [1.554, 5.231, 11.586], [5.08, 1.998, 7.457], [7.732, 1.851, 11.57], [9.125, 4.847, 22.345], [5.681, 10.34, 20.209], [5.646, 7.6, 20.03], [3.873, 2.26, 23.451], [7.373, 2.261, 23.453], [7.309, 0.046, 18.108], [5.622, 6.21, 23.826], [4.6, 5.658, 14.155], [0.549, 10.304, 14.419], [5.677, 9.167, 16.418], [0.238, 7.904, 17.778], [9.107, 9.317, 18.414], [0.369, 8.984, 22.069], [9.126, 3.405, 23.875], [3.873, 8.983, 22.066], [4.663, 9.385, 14.12], [5.546, 2.406, 20.057], [3.877, 6.261, 21.867], [0.514, 5.326, 18.047], [2.066, 7.628, 19.783], [7.367, 8.982, 22.068], [9.118, 10.096, 22.352], [7.371, 6.263, 21.867], [9.118, 0.961, 23.825], [2.181, 10.425, 20.216], [0.371, 6.539, 19.772], [5.621, 10.1, 22.355], [7.378, 3.733, 22.059], [2.122, 3.403, 23.869], [0.539, 1.209, 19.74], [2.277, 2.39, 19.691], [5.698, 3.937, 18.697], [9.27, 7.826, 19.927], [0.373, 6.264, 21.866], [5.626, 4.849, 22.344], [5.622, 0.964, 23.832], [0.37, 7.506, 23.455], [9.087, 0.208, 20.094], [3.872, 7.507, 23.455], [4.023, 10.39, 18.271], [9.117, 8.651, 23.88], [5.643, 5.122, 20.272], [9.017, 4.169, 17.95], [2.005, 5.099, 20.198], [7.456, 6.596, 19.736], [0.371, 2.26, 23.449], [2.121, 6.208, 23.822], [3.875, 3.732, 22.057], [2.121, 0.961, 23.822], [0.369, 1.012, 21.866], [7.459, 8.034, 18.258], [7.232, 1.216, 19.765], [7.368, 7.507, 23.456], [10.188, 7.882, 14.888], [2.041, 3.933, 18.43], [2.121, 10.095, 22.35], [5.626, 9.013, 18.529], [3.845, 6.537, 19.723], [8.82, 3.304, 16.147], [7.608, 2.834, 18.674], [0.016, 2.868, 18.68], [9.048, 5.803, 16.522], [3.879, 1.012, 21.868], [2.121, 8.65, 23.878], [3.913, 1.183, 19.733], [1.232, 10.435, 10.059], [7.369, 1.013, 21.869], [0.373, 3.733, 22.055], [5.618, 8.654, 23.884], [2.125, 4.847, 22.344], [9.122, 6.21, 23.824], [5.624, 3.407, 23.87], [5.005, 8.519, 12.287], [9.132, 5.193, 20.064], [2.228, 3.496, 16.364], [0.416, 10.413, 18.279], [4.41, 7.1, 15.414], [1.65, 5.93, 15.636], [2.079, 2.611, 12.291], [3.853, 4.978, 18.415], [3.514, 1.768, 14.59], [7.162, 10.482, 15.701], [4.438, 2.601, 15.967], [8.65, 9.158, 11.59], [5.027, 4.341, 15.733], [2.262, 9.155, 18.198], [7.184, 5.256, 18.222], [0.075, 6.721, 16.31], [2.57, 10.489, 14.029], [9.105, 9.758, 16.342], [4.221, 2.513, 17.889], [2.975, 4.456, 13.986], [4.02, 7.805, 18.137], [4.143, 3.045, 12.175]]}, "structure_after_r2SCAN": {"cell_angstrom": [10.5, 10.5, 29.0], "elements": "O O Si O O O O O O Si Si O Si Si Si O O O Si O O O Si O O O Si Si O O Si O O O Si O Si O O Si O O O O O Si O Si O Si Si O O Si Si Si O O O O O Si O O O O Si Si O O O O Hf O O Hf Hf O O Hf O O O Hf O O O O O O O O O Hf O O O Hf Hf O O Hf O Hf O O Hf O Hf O Hf O O O Hf O Hf Hf O O O O O Hf Hf O Hf Hf Hf Hf O O O O O O Hf O O O O Hf O O Yb O O O O O O O O Yb Ta Yb O Yb O Ta Yb O O O O Yb", "tags": "0111101110000010111110111110000101101110001000100110001101101110110101012112212111112221121122221122211112222121211112222211211211111122112222221111111111111111111111", "positions_angstrom": [[4.499, 5.243, 7.94], [1.756, 3.222, 9.882], [4.583, 9.689, 15.297], [8.646, 10.516, 13.734], [3.504, 9.552, 9.59], [5.368, 9.921, 7.77], [3.116, 10.25, 15.736], [5.268, 1.758, 12.093], [8.384, 7.634, 10.476], [0.792, 3.009, 8.591], [7.914, 2.068, 6.316], [8.447, 5.785, 8.45], [2.76, 0.124, 5.576], [0.438, 2.083, 5.806], [7.722, 6.332, 9.848], [2.792, 8.955, 5.163], [1.679, 8.075, 10.907], [7.723, 5.268, 11.126], [2.049, 5.169, 14.828], [6.652, 10.15, 11.594], [10.18, 1.103, 11.731], [0.823, 3.657, 5.421], [7.336, 5.617, 12.665], [6.102, 1.266, 9.715], [8.913, 10.324, 9.93], [9.15, 2.793, 13.81], [1.411, 3.794, 11.383], [3.788, 9.513, 7.964], [1.086, 4.467, 7.872], [6.609, 2.054, 5.311], [2.963, 7.455, 5.993], [6.133, 6.553, 9.513], [4.731, 3.863, 5.686], [8.633, 5.347, 13.621], [4.767, 5.649, 9.474], [4.02, 1.155, 5.158], [2.675, 6.786, 11.209], [2.796, 10.208, 11.898], [3.537, 6.643, 9.866], [8.201, 5.135, 6.993], [9.337, 1.757, 5.563], [6.716, 5.608, 6.424], [0.661, 4.589, 14.225], [8.079, 3.522, 7.02], [2.84, 0.066, 7.195], [6.01, 0.874, 8.186], [6.026, 4.764, 13.194], [5.057, 2.26, 5.844], [9.622, 5.495, 6.222], [9.356, 2.439, 12.209], [9.556, 4.282, 14.454], [3.342, 8.028, 7.47], [1.396, 0.926, 5.116], [5.08, 5.308, 6.411], [2.147, 9.614, 10.545], [10.026, 10.462, 14.612], [7.493, 1.018, 7.507], [6.354, 2.86, 15.834], [3.785, 7.268, 12.369], [1.676, 6.366, 6.01], [4.759, 4.444, 10.506], [6.53, 1.27, 11.261], [10.002, 2.282, 9.373], [4.261, 6.503, 5.613], [6.676, 7.123, 12.966], [10.304, 3.678, 11.693], [0.707, 5.04, 6.36], [10.126, 0.817, 10.082], [0.707, 1.94, 7.388], [1.876, 5.392, 11.518], [5.08, 1.998, 7.457], [7.854, 2.173, 11.61], [9.52, 6.145, 22.019], [6.051, 11.587, 19.888], [6.021, 8.862, 19.706], [4.269, 3.558, 23.125], [7.769, 3.559, 23.127], [7.67, 1.239, 17.796], [6.018, 7.508, 23.5], [4.99, 6.501, 14.061], [0.754, 11.406, 14.288], [5.933, 10.318, 16.026], [0.605, 9.041, 17.484], [9.491, 10.503, 18.129], [0.765, 10.282, 21.743], [9.521, 4.703, 23.549], [4.268, 10.281, 21.74], [4.644, 10.233, 13.756], [5.925, 3.643, 19.694], [4.272, 7.559, 21.541], [0.993, 6.527, 17.737], [2.456, 8.862, 19.476], [7.763, 10.28, 21.742], [9.513, 11.394, 22.026], [7.766, 7.561, 21.541], [9.514, 2.259, 23.499], [2.563, 11.656, 19.904], [0.769, 7.783, 19.44], [6.016, 11.398, 22.029], [7.773, 5.031, 21.733], [2.518, 4.701, 23.542], [0.914, 2.416, 19.446], [2.638, 3.606, 19.515], [6.073, 5.191, 18.345], [9.65, 9.052, 19.62], [0.769, 7.562, 21.54], [6.021, 6.147, 22.018], [6.017, 2.262, 23.506], [0.765, 8.804, 23.129], [9.459, 1.442, 19.793], [4.267, 8.805, 23.129], [4.387, 11.61, 17.947], [9.512, 9.949, 23.554], [6.056, 6.38, 19.93], [9.414, 5.32, 17.707], [2.393, 6.355, 19.917], [7.822, 7.827, 19.407], [0.767, 3.558, 23.123], [2.516, 7.506, 23.496], [4.271, 5.03, 21.731], [2.517, 2.259, 23.496], [0.764, 2.31, 21.54], [7.816, 9.246, 17.952], [7.596, 2.435, 19.442], [7.763, 8.805, 23.13], [10.548, 8.905, 14.604], [2.47, 5.107, 18.234], [2.516, 11.393, 22.024], [5.984, 10.238, 18.187], [4.232, 7.79, 19.415], [9.294, 4.204, 16.026], [7.997, 4.069, 18.421], [0.411, 4.107, 18.483], [9.484, 6.82, 16.191], [4.274, 2.31, 21.542], [2.516, 9.948, 23.552], [4.286, 2.406, 19.424], [1.046, 10.526, 9.828], [7.764, 2.311, 21.543], [0.769, 5.031, 21.729], [6.014, 9.952, 23.558], [2.52, 6.145, 22.018], [9.517, 7.508, 23.498], [6.019, 4.705, 23.544], [4.74, 9.272, 11.978], [9.539, 6.44, 19.73], [2.499, 4.477, 16.231], [0.771, 11.612, 17.984], [4.722, 8.086, 15.107], [1.843, 6.776, 15.086], [2.325, 2.884, 12.356], [4.221, 6.213, 18.15], [3.933, 2.55, 14.516], [7.505, 11.649, 15.458], [4.714, 3.661, 15.809], [8.561, 9.296, 11.676], [5.418, 5.43, 15.774], [2.606, 10.358, 17.88], [7.59, 6.469, 17.908], [0.506, 7.752, 16.036], [2.717, 11.513, 13.677], [9.396, 10.805, 16.098], [4.45, 3.736, 17.715], [3.422, 5.085, 13.934], [4.403, 9.012, 17.816], [4.39, 3.599, 12.35]]}, "run_times": ["melt and quench of 2 cells with the learned potential PET-MAD, 64 runs (166 atoms): 2,061 to 5,567 s each on 4 vCPUs (AMD EPYC, Intel Xeon).", "r²SCAN relaxation in VASP, 128 runs (166 atoms): 935 to 7,889 s each on 16 vCPUs (AMD EPYC, Intel Xeon).", "HSE06 single point in VASP, 4 runs (166 atoms): 1,552 to 1,945 s each on 16 vCPUs (AMD EPYC)."]}